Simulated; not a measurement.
{"step": "Hf(NH2)Cp2* → HfCp2* + NH2*", "abbreviations": {"Cp": "cyclopentadienyl, C5H5"}, "face": "HfN(100)", "about": "Part of a network of reactions for the thermal atomic layer deposition of HfN on itself. The slab was cut from the crystal at rev-vdW-DF2's lattice (a = 4.529 Å), and is 6.9 Å thick, with its lowest 50% of atoms held and Hf and N outermost. In rev-vdW-DF2 it had the lowest surface energy of 6 endings with the film's own formula, of 6 low-index faces that aren't polar, each in its smallest cell. In rev-vdW-DF2's tests of this slab with Cl, CO and an adatom, a finer k-mesh than the energies' moved an energy of adsorption by up to 0.02 eV (1.1%), a wider cell (where the site was the same) by 0.01 eV (0.6%), and more held layers by 0.07 eV (3.0%), where the percentages are of those energies' mean size. Its low work function can bring the program's warning of density in the vacuum, but 7.5 Å more vacuum moved the energies of NH₃, NH₂ and Br by at most 0.001 eV (0.1% of their binding). Vibrations are taken on a rigid slab, so by the reduced mass the stretch of a bond to one of its N, other than H's, can be a quarter or more too low.", "method": "Plane-wave PAW DFT in our DFT code. rev-vdW-DF2 made the structures and vibrations, from starts that learned potentials proposed, and r²SCAN+rVV10, optB88-vdW and RPBE are single points on those structures. optB88-vdW is close kin to rev-vdW-DF2, so their agreement shows little, and RPBE has no dispersion, so it binds large fragments too weakly. A star marks what is adsorbed. Each fragment is alone in its cell on a clean face, where a film that grows is crowded and rough. Energies are electronic, with no zero-point energy unless they say so. The slab is Hf60N60, with its lowest 60 atoms held, in a cell of 1.54 nm² by 25 Å, with a dipole correction. Its k-mesh is 2×2 shifted for structures and 3×3 shifted for energies, which are extrapolated from a Gaussian smearing of 0.2 eV. Each energy had a search for lower electronic states. rev-vdW-DF2's also tested for a magnet, and the other methods have spin only where it found one. Wavenumbers are with the slab held still, so by the reduced mass the stretch of a bond to one of its atoms is too low, by up to about half where that atom is much the lighter. Reactants and products are each at their lowest found, and apart, from runs that aren't among those timed here. Atoms count as bonded within 1.22 times the sum of their covalent radii plus 0.1 Å, and hollows of different stacking aren't told apart.", "search": "The learned potential PET-MAD began 18 scans and 40 guesses with the bonds half made, and refined the lowest, which it also tried at 24 other places. Another learned potential climbed from 32 copies of the lowest tops. A second search began from a low pose of Hf(NH2)Cp2* that DFT had relaxed, and DFT also tried pulling that apart. DFT tried 2 of the lowest paths, and a lower one may exist. Moves between sites and conformers are taken to be faster than the step. One calculator jumped between all these structures, which is the likely cause of any warning on its trajectory's energy.", "known_errors": ["Against 15 barriers of small molecules on Ru, Rh, Ir and NiAl, derived from measurements (three are those of functionals that match molecular beams, one of them RPBE), the mean absolute error was 0.41 eV (46% of the mean size) in rev-vdW-DF2, 0.50 (55%) in r²SCAN+rVV10, 0.35 (39%) in optB88-vdW and 0.16 (18%) in RPBE. On average rev-vdW-DF2 put the 7 from the gas 0.56 eV (77%) too low, the 5 splittings on the surface 0.29 eV (31%) too low and the 3 recombinations 0.28 eV (22%) too high. In rev-vdW-DF2, 29 differences between them of over 0.2 eV (0.87 on average) were 58% off, and 86% had the right sign. So rev-vdW-DF2 missed our pass mark (0.2 eV and 25%, with differences under 50% off and 85% right in sign). RPBE met it. Trends between faces are barely tested. No measured case had a halogen, a precursor or a large ligand, or was on Mo or a silicide.", "In all 26 whole reactions that were checked against tabulated enthalpies (of metal halides, carbonyls and RuO₄), all four methods put the way from the gaseous precursor to the film too far uphill, by a mean 1.6 to 1.9 eV a molecule (47% to 57% of the mean size). Their spread doesn't show this error, and how it's shared among the steps is unknown.", "A random 162 steps were searched again on PET-MAD alone, about three times as hard and from another seed. In rev-vdW-DF2 its top was over 0.1 eV lower (about 14% of a typical barrier) in 24, and that much higher in 11. Only 10 of the lower ones were converged saddles that lead to the products, and those were at most 0.5 eV lower.", "As a test of the program alone, VASP made r²SCAN+rVV10 single points on the same structures for 1099 steps of smaller fragments without spin. Its barriers differed from our DFT code's by a mean 0.004 eV (0.6% of their mean size), and by at most 0.03."], "outcome": "The top is a saddle that was converged on DFT's forces, with a negative curvature along its mode. DFT relaxations from its two sides gave the structures before and after it. Those could stop at 0.05 eV/Å, so either may be a shelf and no true minimum.", "top_above_the_reactants_eV": {"rev-vdW-DF2": 1.14, "r²SCAN+rVV10": 1.22, "optB88-vdW": 1.15, "RPBE": 0.9, "range": "0.32 eV, 29% of their mean size (0.08 eV without RPBE)"}, "reaction_energy_eV": {"rev-vdW-DF2": 0.51, "r²SCAN+rVV10": 0.51, "optB88-vdW": 0.52, "RPBE": 0.25, "range": "0.27 eV, 60% of their mean size (0.01 eV without RPBE)", "signs": "agree"}, "rates": {"about": "By transition-state theory, at kT/h over the highest in free energy of the top and the two sides, with no tunnelling, diffusion or count of equivalent paths. Where two fragments meet, a constant is per site, and is to be multiplied by both coverages. The adsorbate's atoms vibrate harmonically on a rigid slab, with imaginary modes and those under 50 cm⁻¹ raised to that, which understates the entropy of what is loosely bound.", "°C": [200, 300, 400], "forward": {"rev-vdW-DF2_zero_point_change_to_the_top_eV": 0.08, "rev-vdW-DF2_prefactor_over_the_top_at_300_°C_per_s": "8.1e+12", "log10_rate_constant_per_s": {"rev-vdW-DF2": [-0.1, 2.2, 3.8], "r²SCAN+rVV10": [-1.0, 1.5, 3.2], "optB88-vdW": [-0.2, 2.1, 3.7], "RPBE": [2.4, 4.3, 5.6], "range": [3.4, 2.8, 2.4], "range_without_RPBE": [0.9, 0.7, 0.6]}}, "backward": {"rev-vdW-DF2_zero_point_change_to_the_top_eV": -0.04, "rev-vdW-DF2_prefactor_over_the_top_at_300_°C_per_s": "8.9e+12", "log10_rate_constant_per_s": {"rev-vdW-DF2": [6.7, 7.8, 8.6], "r²SCAN+rVV10": [5.8, 7.1, 8.0], "optB88-vdW": [6.6, 7.8, 8.6], "RPBE": [6.4, 7.6, 8.5], "range": [0.9, 0.7, 0.6], "range_without_RPBE": [0.9, 0.7, 0.6]}}}, "in_rev-vdW-DF2": {"apart": {"Hf(NH2)Cp2*": "Hf to 4 Hf and 1 N; C to 1 Hf (×3); N to 1 Hf", "HfCp2*": "Hf to 4 Hf and 1 N; C to 1 Hf (×2); H to 1 Hf (×2)", "NH2*": "N to 2 Hf"}, "along_the_path": {"before": {"eV_against_the_top_on_the_structures_mesh": -0.93, "parting_Hf1–N22_Å": 2.29, "bonded": "Hf to 4 Hf and 1 N; C to 1 Hf (×2); H to 1 Hf (×2); N to 1 Hf"}, "top": {"eV_against_the_top_on_the_structures_mesh": 0.0, "parting_Hf1–N22_Å": 3.25, "bonded": "Hf to 4 Hf and 1 N; C to 1 Hf (×2); H to 1 Hf (×2); N to 1 Hf"}, "after": {"eV_against_the_top_on_the_structures_mesh": -0.48, "parting_Hf1–N22_Å": 4.03, "bonded": "Hf to 4 Hf and 1 N; C to 1 Hf (×2); H to 1 Hf (×2); N to 2 Hf"}}, "at_the_top": {"bonds_to_the_slab_Å": {"Hf1–N(s)": [2.25], "Hf1–Hf(s)": [3.21, 3.33, 3.45, 3.47], "C10–Hf(s)": [2.56], "H11–Hf(s)": [2.28], "C16–Hf(s)": [2.62], "H17–Hf(s)": [2.23], "N22–Hf(s)": [2.17]}, "own_bonds_Å": {"Hf1–C2": 2.44, "Hf1–C4": 2.64, "C2–C4": 1.42, "Hf1–C6": 2.67, "C4–C6": 1.41, "Hf1–C8": 2.45, "C6–C8": 1.41, "Hf1–C10": 2.34, "C2–C10": 1.47, "C8–C10": 1.47, "Hf1–C12": 2.53, "Hf1–C14": 2.53, "C12–C14": 1.42, "Hf1–C16": 2.58, "C14–C16": 1.44, "Hf1–C18": 2.6, "C16–C18": 1.42, "Hf1–C20": 2.53, "C12–C20": 1.43, "C18–C20": 1.41}, "bader_charge_e": -0.64, "bader_charges_e": {"Hf1": 1.57, "C2": -0.21, "C4": -0.11, "C6": -0.09, "C8": -0.19, "C10": -0.42, "C12": -0.14, "C14": -0.17, "C16": -0.31, "C18": -0.13, "C20": -0.15, "N22": -1.28}, "work_function_eV": {"clean": 2.87, "with_it": 2.7}, "d_band_centre_of_the_bonded_atoms_when_clean_eV": 1.44, "largest_move_of_a_slab_atom_Å": 0.2, "wavenumbers_cm-1": "218i 51 59 70 83 103 113 118 139 152 181 195 226 239 255 280 307 408 436 492 562 567 576 584 588 695 731 754 760 771 812 816 818 822 827 845 871 894 923 926 977 983 1004 1035 1036 1052 1058 1087 1111 1185 1227 1255 1338 1348 1358 1404 1405 1417 1420 1490 2887 2919 3110 3119 3128 3131 3143 3145 3147 3169 3367 3495", "structure_Å": "Hf1 0.00 0.00 2.41; C2 0.42 -2.36 2.85; H3 1.11 -3.02 2.34; C4 0.57 -1.88 4.18; H5 1.50 -1.90 4.74; C6 -0.66 -1.35 4.62; H7 -0.82 -0.87 5.59; C8 -1.60 -1.43 3.59; H9 -2.67 -1.25 3.69; C10 -0.98 -2.12 2.46; H11 -1.56 -2.89 1.92; C12 1.20 0.98 4.41; H13 1.51 0.34 5.23; C14 1.99 1.30 3.27; H15 3.02 1.00 3.08; C16 1.24 2.27 2.52; H17 1.71 3.00 1.85; C18 -0.01 2.48 3.17; H19 -0.79 3.15 2.82; C20 -0.05 1.67 4.32; H21 -0.87 1.61 5.02; N22 -3.02 1.14 2.02; H23 -3.25 1.94 2.61; H24 -2.99 0.32 2.62; Hf(s) -2.14 1.36 0.05; Hf(s) 1.04 2.14 -0.09; Hf(s) -1.30 -1.80 -0.07; Hf(s) 1.87 -0.99 -0.01; N(s) -0.15 0.19 0.17"}}, "notes": ["Whatever has over nine atoms other than H is in a wider cell than the rest. Each energy is taken against its own cell's clean slab."], "run_times": ["a search for a fragment's poses with the learned potential PET-MAD (144 atoms): 2,403 s on 16 vCPUs (Intel Xeon).", "a search for a step's saddles with the learned potential PET-MAD, 2 runs (144 atoms): 1,072 to 2,034 s each on 16 vCPUs (Intel Xeon).", "rev-vdW-DF2 search for a saddle and its ends in our DFT code, with the learned potential PET-MAD choosing the steps, 4 runs (144 atoms): 1,791 to 10,485 s each on 16 vCPUs (AMD EPYC, Intel Xeon).", "rev-vdW-DF2 relaxation of a slab in our DFT code (120 atoms): 125 s on 16 vCPUs (AMD EPYC).", "a run of our DFT code that needed more memory, 2 runs (120 to 144 atoms): 441 to 1,107 s each on 16 vCPUs (Intel Xeon).", "rev-vdW-DF2 single point on a slab in our DFT code, with a search for lower electronic states, 2 runs (120 to 144 atoms): 928 to 986 s each on 32 vCPUs (AMD EPYC).", "r²SCAN+rVV10 single point on a slab in our DFT code, with a search for lower electronic states, 2 runs (120 to 144 atoms): 563 to 899 s each on 16 vCPUs (AMD EPYC, Intel Xeon).", "optB88-vdW single point on a slab in our DFT code, with a search for lower electronic states, 2 runs (120 to 144 atoms): 206 to 219 s each on 16 vCPUs (AMD EPYC).", "RPBE single point on a slab in our DFT code, with a search for lower electronic states, 2 runs (120 to 144 atoms): 162 to 513 s each on 16 vCPUs (AMD EPYC, Intel Xeon).", "rev-vdW-DF2 single point on a slab in our DFT code, with a search for lower electronic states (120 atoms): 70 s on 16 vCPUs (AMD EPYC).", "searches for saddles and their ends with a learned potential, and not DFT (144 atoms): 18 s on one shared H100.", "rev-vdW-DF2 force constants of an adsorbate by finite differences in our DFT code, 4 runs (144 atoms): 1,862 to 2,944 s each on 16 vCPUs (AMD EPYC, Intel Xeon)."]}